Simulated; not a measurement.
{"formula": "C6H6N4O8", "space_group": "P-1", "property": "electric field gradients and quadrupole couplings", "method": {"name": "r²SCAN+rVV10", "program": "dft", "known_error": "In our tests on 74 crystals, 83 quadrupole couplings of various elements lay typically 10% from the measured ones, and within 25% four times in five, though small ones can be far off."}, "notes": ["The gradients are for atoms at rest. Vzz is the tensor's principal value of largest size. A coupling is the size of eQVzz/h, for the isotope's tabulated quadrupole moment Q (Stone, IAEA, INDC(NDS)-0833, 2021). A site's number counts its element's sites in the structure's order.", "Our tests had no ²H, and no ¹⁴N in a molecule. Where water or a CH₃, NH₃ or NH₄ group turns, a measured coupling is an average, and can be far smaller.", "The remaining notes are on the crystal's structure and ground state.", "In a crystal of molecules, the gap in r²SCAN+rVV10 was typically 35 to 45% narrower than by G₀W₀ in our tests."], "caution": "Some of these results are doubtful; see the notes after them.", "structure": {"cell": {"a": 6.715, "b": 7.595, "c": 8.58, "alpha": 81.52, "beta": 75.09, "gamma": 79.06}, "sites": [["C", "2i", 0.0466, 0.2728, 0.3494], ["C", "2i", 0.078, 0.54, 0.6991], ["C", "2i", 0.1634, 0.8785, 0.7687], ["C", "2i", 0.268, 0.6776, 0.4752], ["C", "2i", 0.2876, 0.6932, 0.8179], ["C", "2i", 0.4028, 0.7759, 0.5513], ["H", "2i", -0.0149, 0.432, 0.7279], ["H", "2i", 0.1476, 0.977, 0.852], ["H", "2i", 0.2076, 0.2788, 0.3464], ["H", "2i", 0.3394, 0.6907, 0.9279], ["H", "2i", 0.3406, 0.6615, 0.3481], ["H", "2i", 0.4589, 0.1904, 0.5378], ["O", "2i", 0.0629, 0.7725, 0.4886], ["O", "2i", 0.182, 0.8884, 0.1346], ["O", "2i", 0.1991, 0.2514, 0.8766], ["O", "2i", 0.2391, 0.5055, 0.5588], ["O", "2i", 0.2856, 0.9347, 0.6151], ["O", "2i", 0.325, 0.3944, 0.021], ["O", "2i", 0.364, 0.0143, 0.2493], ["O", "2i", 0.463, 0.6679, 0.6862], ["N", "2i", 0.0406, 0.1463, 0.2413], ["N", "2i", 0.1594, 0.553, 0.8376], ["N", "2i", 0.2056, 0.0065, 0.208], ["N", "2i", 0.2362, 0.3874, 0.9151]], "relaxed_in": "r²SCAN+rVV10", "starting_structure": "a measured one from the Crystallography Open Database"}, "values": {"sites": {"C1": {"Vzz_1e21_V_per_m2": -4.04, "asymmetry": 0.65}, "C2": {"Vzz_1e21_V_per_m2": -3.78, "asymmetry": 0.73}, "C3": {"Vzz_1e21_V_per_m2": -4.03, "asymmetry": 0.65}, "C4": {"Vzz_1e21_V_per_m2": -3.96, "asymmetry": 0.88}, "C5": {"Vzz_1e21_V_per_m2": -4.07, "asymmetry": 0.68}, "C6": {"Vzz_1e21_V_per_m2": -4.16, "asymmetry": 0.83}, "H1": {"Vzz_1e21_V_per_m2": 2.66, "asymmetry": 0.05, "isotope": "2H", "quadrupole_coupling_size_MHz": 0.184, "highest_NQR_line_MHz": 0.14}, "H2": {"Vzz_1e21_V_per_m2": 2.66, "asymmetry": 0.05, "isotope": "2H", "quadrupole_coupling_size_MHz": 0.184, "highest_NQR_line_MHz": 0.14}, "H3": {"Vzz_1e21_V_per_m2": 2.58, "asymmetry": 0.04, "isotope": "2H", "quadrupole_coupling_size_MHz": 0.178, "highest_NQR_line_MHz": 0.136}, "H4": {"Vzz_1e21_V_per_m2": 2.63, "asymmetry": 0.05, "isotope": "2H", "quadrupole_coupling_size_MHz": 0.182, "highest_NQR_line_MHz": 0.138}, "H5": {"Vzz_1e21_V_per_m2": 2.65, "asymmetry": 0.02, "isotope": "2H", "quadrupole_coupling_size_MHz": 0.183, "highest_NQR_line_MHz": 0.138}, "H6": {"Vzz_1e21_V_per_m2": 2.62, "asymmetry": 0.02, "isotope": "2H", "quadrupole_coupling_size_MHz": 0.181, "highest_NQR_line_MHz": 0.136}, "O1": {"Vzz_1e21_V_per_m2": -18.7, "asymmetry": 0.9, "isotope": "17O", "quadrupole_coupling_size_MHz": 11.6, "highest_NQR_line_MHz": 3.12}, "O2": {"Vzz_1e21_V_per_m2": -20.5, "asymmetry": 0.99, "isotope": "17O", "quadrupole_coupling_size_MHz": 12.7, "highest_NQR_line_MHz": 3.36}, "O3": {"Vzz_1e21_V_per_m2": -21.4, "asymmetry": 0.82, "isotope": "17O", "quadrupole_coupling_size_MHz": 13.2, "highest_NQR_line_MHz": 3.6}, "O4": {"Vzz_1e21_V_per_m2": -18.4, "asymmetry": 0.91, "isotope": "17O", "quadrupole_coupling_size_MHz": 11.4, "highest_NQR_line_MHz": 3.06}, "O5": {"Vzz_1e21_V_per_m2": -18.9, "asymmetry": 0.89, "isotope": "17O", "quadrupole_coupling_size_MHz": 11.7, "highest_NQR_line_MHz": 3.15}, "O6": {"Vzz_1e21_V_per_m2": -21.0, "asymmetry": 0.89, "isotope": "17O", "quadrupole_coupling_size_MHz": 13.0, "highest_NQR_line_MHz": 3.5}, "O7": {"Vzz_1e21_V_per_m2": -21.0, "asymmetry": 0.9, "isotope": "17O", "quadrupole_coupling_size_MHz": 13.0, "highest_NQR_line_MHz": 3.5}, "O8": {"Vzz_1e21_V_per_m2": -18.6, "asymmetry": 0.89, "isotope": "17O", "quadrupole_coupling_size_MHz": 11.5, "highest_NQR_line_MHz": 3.1}, "N1": {"Vzz_1e21_V_per_m2": -12.1, "asymmetry": 0.6, "Vzz_axis": "at 86° to its shortest bond (to N)", "isotope": "14N", "quadrupole_coupling_size_MHz": 5.97, "highest_NQR_line_MHz": 5.37}, "N2": {"Vzz_1e21_V_per_m2": -11.8, "asymmetry": 0.64, "Vzz_axis": "at 83° to its shortest bond (to N)", "isotope": "14N", "quadrupole_coupling_size_MHz": 5.81, "highest_NQR_line_MHz": 5.28}, "N3": {"Vzz_1e21_V_per_m2": 1.27, "asymmetry": 0.63, "Vzz_axis": "at 66° to its shortest bond (to O)", "isotope": "14N", "quadrupole_coupling_size_MHz": 0.625, "highest_NQR_line_MHz": 0.568}, "N4": {"Vzz_1e21_V_per_m2": 1.08, "asymmetry": 0.85, "Vzz_axis": "at 64° to its shortest bond (to O)", "isotope": "14N", "quadrupole_coupling_size_MHz": 0.533, "highest_NQR_line_MHz": 0.513}}}, "ground_state": {"method": "r²SCAN+rVV10", "program": "dft", "energy_above_hull_meV_per_atom": 562, "magnetic_order": "none"}, "notes_on_the_results": {"notes": ["By Löwdin's projections, N1's p orbital along the axis of Vzz holds 1.62 electrons, and the two across it 1.11 each on average; N2's p orbital along the axis of Vzz holds 1.63 electrons, and the two across it 1.11 each on average; N3's p orbital along the axis of Vzz holds 1.05 electrons, and the two across it 1.07 each on average. These counts move charge from anions to cations, so they compare only between sites with like neighbours, and to about 0.03 electron. In our tests such counts followed large changes of a gradient, but not always those of about 10%.", "Where the asymmetry is near 1, Vzz's sign and axis say little."]}, "run_times": {"this_property": ["r²SCAN+rVV10 single point with electric field gradients (48 atoms, 100 k-points): 20 s on 16 vCPUs (AMD EPYC).", "r²SCAN+rVV10 single point (48 atoms, 100 k-points): 33 s on 16 vCPUs (AMD EPYC).", "Together these used 14 vCPU-minutes."]}}